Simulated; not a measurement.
{"material": "amorphous SiO₂/largely crystalline HfO₂ with an oxide layer of 75% Al and 25% La", "family": "dipole layers between amorphous silica and largely crystalline hafnia", "design": {"dopant": "Al", "codopant": "La", "share": 25}, "added_cations_1e14_per_cm2": {"Al": 5.44, "La": 1.81}, "method": "Learned potentials made this structure. NEP89 quenched the two films, and PET-MAD relaxed them, and then, with every mass set to 25 u, melted the middle of the stack at 5000 K, held it at 3200 K for 4.5 ps, cooled it to 1400 K in 9 ps and then to 100 K, and relaxed it. r²SCAN at 500 eV (PAW, Γ point, dipole correction) then relaxed it for up to 12 steps, towards 0.12 eV/Å. Atoms tagged 0 stayed where the potentials put them, and those tagged 2 moved as one body. The undoped stacks' and crystalline oxides' values were calculated beforehand in the DFT code, with the same PAW files. A threshold shift is the vacuum step of a blank, which is the same stack with a layer of HfO₂, less this stack's.", "check_against_measurements": "This method missed its check: for six elements, differences between mean shifts were 0.32 V off, where 0.25 was allowed and predicting no change gives 0.44. That supports a large change's direction, and not its size. The other quantities are unchecked. Measured with Al alone, in other stacks: +40 mV for each 10¹⁴/cm² (Suarez-Segovia et al., IEEE Electron Device Letters), and +0.12 V for 0.56 nm of its oxide (Zheng et al., IEEE Transactions on Electron Devices, 2022).", "limits": "There is no silicon channel, gate metal or fixed charge, and the layer was put at the interface by hand. The potentials have no explicit long-range electrostatics. PET-MAD's energies favour large dipoles more than r²SCAN's do, so it probably exaggerates differences between layers. The slab's free faces can set its gap. The melt's height is fixed by an assumed volume for each oxide, which the added thickness mostly repeats.", "note": "This is one small glass. Its step scatters from glass to glass by 0.6 to 1.2 V, depending on the layer, so only the mean of many is a prediction. A state's shares are as the DFT code divides it among the atoms, and another division would give other shares.", "zero_of_the_shifts": "The blank only adds HfO₂ to HfO₂, which should shift nothing, yet its vacuum step lies 0.26 ± 0.05 V from that of the stack with no layer, for an unknown cause. So the zero of these shifts is unsure by about that much, and those from the blank were mostly more negative than the measured ones. This layer's mean shift is negative from the blank and positive from the stack with no layer, so the calculation doesn't show which way it moves a threshold.", "threshold_shift_of_all_cells_V": {"mean": -0.22, "standard_error": 0.081, "cells": 126, "mean_from_the_stack_with_no_layer": 0.052}, "r2SCAN": {"vacuum_step_hafnia_less_silica_eV": -0.79, "slab_gap_eV": 3.891, "highest_filled_state_shares": {"O": 0.95, "Si": 0.0, "Hf": 0.04, "Al": 0.0, "La": 0.0}, "lowest_empty_state_shares": {"O": 0.4, "Si": 0.0, "Hf": 0.59, "Al": 0.0, "La": 0.0}, "threshold_shift_V": -1.137, "largest_force_left_eV_per_angstrom": 0.082, "dopants": {"Al": {"effective_coordination_number": 3.79, "oxygen_bond_angstrom": 1.773, "share_of_its_oxygens_on_Si": 0.33, "share_of_its_oxygens_on_Hf": 0.39}, "La": {"effective_coordination_number": 6.52, "oxygen_bond_angstrom": 2.476, "share_of_its_oxygens_on_Si": 0.67, "share_of_its_oxygens_on_Hf": 0.25}}, "Si_O_Si_bridges": 44, "oxygens_on_one_Si": 8, "O_O_bonds": 0}, "structure_from_the_learned_potentials": {"cell_angstrom": [10.5, 10.5, 29.0], "elements": "O O O O Si O O Si Si Si O O Si O O O O Si Si O O O O O Si Si O Si O O O O O Si Si Si O Si Si Si Si O O O O O O Si O O O O O O O O O O Si Si Si O O Si O O Si O O O Si O O O O O Hf O O Hf O O O O Hf O O O O O O O Hf O Hf O Hf O O Hf O O Hf Hf Hf Hf O Hf Hf O O Hf O O Hf O O O O O O Hf Hf O Hf O O O O O Hf Hf Hf O O Hf O Hf O O Hf O O O O O Al O O Al O O La Al O La O O O O Al O Al Al", "tags": "10110100000110001001000101100101011111111000110110010101111011101001000121111222212212211111221112221112111221121212212121112112121222221221122211111111111111111111", "positions_angstrom": [[1.802, 6.755, 10.881], [8.428, 9.501, 7.577], [1.411, 2.591, 9.604], [1.155, 6.077, 13.491], [6.46, 1.243, 6.1], [5.907, 7.003, 11.634], [7.334, 5.438, 5.817], [0.918, 10.482, 6.615], [5.293, 10.36, 8.345], [8.407, 6.592, 6.276], [3.147, 2.494, 6.183], [8.253, 6.186, 11.713], [7.421, 7.587, 11.428], [2.041, 4.934, 6.154], [6.105, 4.55, 8.067], [6.341, 0.931, 7.693], [5.161, 0.003, 9.959], [0.314, 2.493, 8.427], [7.405, 8.448, 8.272], [1.581, 9.644, 10.431], [0.814, 1.424, 7.337], [8.409, 8.034, 5.445], [5.873, 8.886, 7.884], [4.522, 5.392, 10.1], [0.693, 5.272, 7.021], [4.917, 0.264, 11.546], [5.184, 1.887, 11.985], [3.574, 0.929, 6.229], [9.287, 2.164, 8.82], [5.65, 3.003, 9.939], [3.861, 0.274, 7.704], [3.39, 0.048, 11.959], [2.281, 0.068, 5.716], [0.358, 9.334, 9.402], [10.474, 5.581, 14.538], [2.057, 6.94, 12.46], [4.806, 4.454, 12.408], [0.692, 6.386, 9.786], [9.14, 1.438, 10.285], [7.93, 5.098, 12.902], [1.913, 9.935, 11.995], [7.872, 6.982, 7.768], [10.147, 10.115, 5.666], [5.003, 0.852, 5.43], [8.035, 8.563, 12.581], [10.32, 7.797, 9.693], [0.218, 3.897, 7.686], [6.507, 2.667, 11.274], [0.99, 0.342, 12.93], [9.927, 5.966, 6.25], [1.153, 6.205, 8.249], [5.877, 9.992, 12.503], [7.592, 0.254, 5.44], [1.721, 8.502, 12.825], [3.555, 4.084, 8.194], [7.61, 1.535, 10.811], [3.615, 6.663, 12.534], [7.355, 3.752, 12.112], [0.885, 3.442, 10.879], [6.264, 4.364, 6.435], [4.743, 5.879, 11.652], [9.748, 10.446, 9.978], [0.265, 4.886, 10.393], [4.898, 4.13, 9.108], [10.066, 2.456, 11.294], [6.743, 2.852, 5.986], [3.355, 4.049, 6.568], [2.016, 3.372, 12.034], [0.94, 9.397, 7.818], [4.732, 4.597, 5.88], [8.635, 9.6, 5.968], [7.488, 8.286, 9.926], [4.543, 9.516, 21.754], [9.524, 1.543, 15.748], [3.129, 6.071, 17.878], [5.797, 5.479, 18.321], [6.58, 5.639, 16.195], [7.312, 0.77, 23.514], [2.014, 9.514, 21.548], [0.772, 2.516, 23.136], [7.311, 7.772, 23.526], [7.993, 6.631, 17.489], [7.311, 4.265, 23.52], [4.868, 4.27, 23.562], [4.482, 0.864, 18.389], [4.868, 7.764, 23.565], [4.547, 2.518, 21.749], [5.961, 7.773, 19.513], [8.555, 0.778, 19.84], [8.064, 4.223, 19.817], [3.324, 4.393, 19.912], [0.727, 0.482, 18.969], [6.017, 2.517, 23.143], [9.79, 9.516, 21.757], [4.18, 4.247, 18.098], [5.358, 7.161, 16.344], [7.254, 2.326, 19.458], [4.87, 0.769, 23.565], [7.263, 6.025, 21.565], [6.015, 9.516, 23.146], [0.822, 4.261, 19.764], [3.145, 7.71, 19.914], [9.72, 0.566, 17.613], [0.766, 6.017, 23.139], [1.537, 2.478, 19.364], [1.989, 9.433, 19.454], [3.693, 2.531, 14.276], [3.429, 7.766, 22.034], [6.011, 6.017, 23.146], [0.09, 5.776, 17.85], [5.151, 4.126, 16.185], [8.676, 7.768, 22.047], [7.611, 1.347, 17.415], [7.261, 9.518, 21.561], [7.34, 6.135, 19.429], [4.546, 6.018, 21.746], [10.124, 4.27, 23.567], [2.977, 2.517, 17.939], [2.065, 7.77, 23.512], [5.881, 9.616, 17.755], [9.792, 6.02, 21.753], [1.702, 5.994, 19.365], [7.199, 9.454, 19.431], [3.098, 0.785, 19.93], [3.432, 4.268, 22.031], [5.972, 0.632, 19.767], [5.023, 1.098, 16.395], [2.018, 2.519, 21.548], [8.613, 9.368, 17.981], [2.065, 4.263, 23.505], [4.546, 7.742, 18.065], [3.434, 0.767, 22.031], [8.68, 4.269, 22.046], [10.125, 0.768, 23.565], [9.794, 2.52, 21.753], [0.77, 9.514, 23.138], [0.716, 7.942, 18.918], [8.682, 0.768, 22.043], [2.065, 0.764, 23.502], [7.338, 9.803, 15.098], [9.779, 7.664, 17.448], [2.015, 6.023, 21.552], [10.123, 7.765, 23.57], [7.267, 2.522, 21.559], [6.768, 2.297, 14.85], [0.005, 9.447, 16.454], [5.077, 2.541, 15.319], [8.838, 0.54, 13.225], [3.369, 9.494, 17.998], [10.058, 4.215, 17.169], [7.092, 5.557, 14.198], [0.362, 4.353, 15.518], [10.396, 2.227, 13.763], [7.359, 10.069, 13.361], [8.502, 7.742, 19.951], [10.003, 9.215, 14.219], [5.476, 2.768, 18.675], [9.443, 4.731, 13.494], [9.934, 6.923, 15.302], [8.307, 4.071, 16.656], [6.508, 0.074, 16.397], [10.405, 2.645, 17.967], [7.992, 2.457, 16.037], [3.717, 3.141, 12.712]]}, "structure_after_r2SCAN": {"cell_angstrom": [10.5, 10.5, 29.0], "elements": "O O O O Si O O Si Si Si O O Si O O O O Si Si O O O O O Si Si O Si O O O O O Si Si Si O Si Si Si Si O O O O O O Si O O O O O O O O O O Si Si Si O O Si O O Si O O O Si O O O O O Hf O O Hf O O O O Hf O O O O O O O Hf O Hf O Hf O O Hf O O Hf Hf Hf Hf O Hf Hf O O Hf O O Hf O O O O O O Hf Hf O Hf O O O O O Hf Hf Hf O O Hf O Hf O O Hf O O O O O Al O O Al O O La Al O La O O O O Al O Al Al", "tags": "10110100000110001001000101100101011111111000110110010101111011101001000121111222212212211111221112221112111221121212212121112112121222221221122211111111111111111111", "positions_angstrom": [[1.955, 6.592, 10.818], [8.428, 9.501, 7.577], [1.437, 2.582, 9.574], [1.334, 5.782, 13.39], [6.46, 1.243, 6.1], [6.078, 6.822, 11.663], [7.334, 5.438, 5.817], [0.918, 10.482, 6.615], [5.293, 10.36, 8.345], [8.407, 6.592, 6.276], [3.147, 2.494, 6.183], [8.426, 6.057, 11.494], [7.554, 7.457, 11.344], [2.041, 4.934, 6.154], [6.105, 4.55, 8.067], [6.341, 0.931, 7.693], [5.155, -0.057, 9.934], [0.314, 2.493, 8.427], [7.405, 8.448, 8.272], [1.659, 9.58, 10.415], [0.814, 1.424, 7.337], [8.409, 8.034, 5.445], [5.873, 8.886, 7.884], [4.588, 5.341, 10.145], [0.693, 5.272, 7.021], [4.988, 0.116, 11.526], [5.217, 1.753, 11.891], [3.574, 0.929, 6.229], [9.287, 2.164, 8.82], [5.566, 2.89, 9.842], [3.861, 0.274, 7.704], [3.52, -0.261, 11.996], [2.281, 0.068, 5.716], [0.417, 9.291, 9.407], [10.593, 5.248, 14.332], [2.179, 6.745, 12.41], [4.813, 4.32, 12.435], [0.744, 6.336, 9.8], [9.166, 1.361, 10.263], [8.103, 4.905, 12.611], [2.021, 9.713, 11.99], [7.872, 6.982, 7.768], [10.147, 10.115, 5.666], [5.003, 0.852, 5.43], [8.233, 8.429, 12.431], [10.396, 7.759, 9.761], [0.218, 3.897, 7.686], [6.507, 2.516, 11.106], [1.142, 0.115, 12.952], [9.927, 5.966, 6.25], [1.153, 6.205, 8.249], [6.029, 9.834, 12.372], [7.592, 0.254, 5.44], [1.737, 8.272, 12.763], [3.555, 4.084, 8.194], [7.594, 1.384, 10.66], [3.754, 6.612, 12.539], [7.393, 3.659, 11.802], [0.888, 3.403, 10.857], [6.264, 4.364, 6.435], [4.861, 5.765, 11.704], [9.808, 10.4, 9.918], [0.275, 4.845, 10.386], [4.898, 4.13, 9.108], [10.094, 2.39, 11.254], [6.743, 2.852, 5.986], [3.355, 4.049, 6.568], [2.035, 3.274, 11.992], [0.94, 9.397, 7.818], [4.732, 4.597, 5.88], [8.635, 9.6, 5.968], [7.495, 8.25, 9.898], [4.569, 8.785, 21.298], [9.614, 0.802, 15.439], [3.062, 5.343, 17.439], [5.715, 4.808, 17.938], [6.583, 5.029, 15.797], [7.338, 0.039, 23.058], [2.04, 8.783, 21.092], [0.798, 1.785, 22.68], [7.337, 7.041, 23.07], [7.948, 5.924, 17.082], [7.337, 3.534, 23.064], [4.894, 3.539, 23.107], [4.462, 0.166, 17.925], [4.894, 7.033, 23.109], [4.573, 1.787, 21.293], [5.948, 7.069, 19.092], [8.555, 0.083, 19.377], [8.04, 3.504, 19.332], [3.283, 3.582, 19.436], [0.728, -0.118, 18.753], [6.043, 1.786, 22.687], [9.816, 8.785, 21.301], [4.144, 3.536, 17.603], [5.29, 6.472, 15.928], [7.198, 1.634, 19.021], [4.896, 0.038, 23.109], [7.289, 5.294, 21.109], [6.041, 8.785, 22.69], [0.792, 3.583, 19.405], [3.165, 7.012, 19.458], [9.72, -0.04, 17.406], [0.792, 5.286, 22.683], [1.603, 1.852, 18.967], [1.979, 8.766, 19.006], [3.67, 2.08, 14.032], [3.454, 7.036, 21.578], [6.037, 5.286, 22.69], [-0.012, 5.141, 17.586], [5.269, 3.424, 15.785], [8.702, 7.037, 21.591], [7.595, 0.748, 17.025], [7.287, 8.787, 21.105], [7.303, 5.413, 18.99], [4.572, 5.288, 21.29], [10.15, 3.539, 23.111], [2.976, 1.791, 17.438], [2.091, 7.039, 23.056], [5.832, 8.914, 17.336], [9.818, 5.289, 21.297], [1.665, 5.303, 18.962], [7.136, 8.741, 19.005], [3.149, 0.071, 19.484], [3.458, 3.537, 21.575], [5.956, -0.071, 19.32], [5.089, 0.395, 15.936], [2.044, 1.788, 21.092], [8.47, 8.747, 17.502], [2.091, 3.533, 23.049], [4.496, 7.021, 17.662], [3.459, 0.036, 21.575], [8.705, 3.538, 21.59], [10.151, 0.037, 23.11], [9.82, 1.789, 21.297], [0.796, 8.783, 22.682], [0.702, 7.248, 18.662], [8.708, 0.037, 21.587], [2.091, 0.034, 23.046], [7.594, 9.39, 14.797], [9.721, 7.064, 17.244], [2.041, 5.292, 21.096], [10.148, 7.034, 23.114], [7.293, 1.792, 21.103], [6.823, 1.594, 14.366], [0.139, 8.873, 16.423], [5.149, 1.858, 14.916], [8.99, 0.438, 12.897], [3.332, 8.787, 17.535], [10.034, 3.605, 16.837], [7.239, 5.267, 13.91], [0.463, 3.955, 15.25], [10.587, 1.976, 13.651], [7.541, 9.997, 13.135], [8.533, 7.024, 19.436], [10.046, 8.998, 14.171], [5.436, 2.076, 18.245], [9.598, 4.489, 13.203], [10.001, 6.528, 15.124], [8.391, 3.37, 16.116], [6.589, -0.606, 16.086], [10.453, 2.022, 17.571], [8.044, 1.733, 15.588], [3.727, 2.992, 12.62]]}, "run_times": ["melt and quench of 2 cells with the learned potential PET-MAD, 64 runs (164 atoms): 3,128 to 5,920 s each on 4 vCPUs (AMD EPYC).", "r²SCAN relaxation, 128 runs (164 atoms): 128 to 1,549 s each on 16 vCPUs (AMD EPYC, Intel Xeon).", "HSE06 single point, 4 runs (164 atoms): 584 to 747 s each on 16 vCPUs (Intel Xeon)."]}